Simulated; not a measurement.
{"formula": "CsCaF3", "space_group": "Pm-3m", "property": "point defect", "of": {"defect": "Ca on Cs's site"}, "method": {"name": "HSE06 supercell at one k-point, with the atoms held where r²SCAN left them after a search in PBEsol, and corrected for its size", "program": "VASP 6.6.1, with our DFT code for the band gap and the permittivities, and pydefect 0.10.1 for the correction"}, "notes": ["Only the nearest neighbours are listed, so longer bonds may be left out.", "The remaining notes are on the crystal's structure and ground state.", "The gap of a halide in r²SCAN is typically 25 to 35% too narrow, by our tests."], "caution": "Some of these results are doubtful; see the notes after them.", "structure": {"cell": {"a": 4.517}, "sites": [["Cs", "1a", 0, 0, 0], ["Ca", "1b", 0.5, 0.5, 0.5], ["F", "3c", 0, 0.5, 0.5]], "relaxed_in": "r²SCAN", "starting_structure": "a calculated one from the Materials Project"}, "values": {"host_band_gap_eV": 9.24, "stable_charges": [1, 0, -1], "transition_levels": [{"charges": "+1/0", "above_valence_band_eV": 8.12, "below_conduction_band_eV": 1.12}, {"charges": "0/-1", "above_valence_band_eV": 8.54, "below_conduction_band_eV": 0.7}]}, "ground_state": {"method": "r²SCAN", "program": "our DFT code", "energy_above_hull_meV_per_atom": 0, "magnetic_order": "none"}, "notes_on_the_results": {"notes": ["Charges from +1 to −3 were calculated, in a supercell of 50 atoms whose images lie 10.1 Å apart. There, at one mean-value k-point, away from Γ, VASP relaxed 20 defect structures with PBEsol, and then, with r²SCAN, the best at each charge that the defect held. A relaxation stops, often at its first step in the second functional, once it is predicted to gain under 4 meV more in the first or 8 meV in the second, and that gain is counted. One that runs out of steps may have up to 50 meV left. The size correction (after Kumagai and Oba) uses a static permittivity of 8.1.", "VASP then ran HSE06 on four of the defect's structures and on the perfect cell, with the atoms held. Those are the states that were stable in r²SCAN or might become so, and the hybrid hasn't tested any other charge. The valence-band top is the perfect cell's highest level, moved by r²SCAN's step from its k-point to the true top, and the gap of 9.2 eV is HSE06's by our DFT code.", "As the Fermi level rises through the gap, the defect's charge goes from +1 to 0, then −1. (+1/0) lies 8.12 eV above the valence-band top and 1.12 eV below the conduction-band bottom. (0/−1) lies 8.54 eV above the valence-band top and 0.70 eV below the conduction-band bottom.", "Counting from the valence-band top, the study from r²SCAN's energies, in the same gap, has (+1/0) at 8.04 eV; (0/−1) at 8.58 eV.", "At a charge of +1, it has 6 F at 2.31 to 2.42 Å, where Cs had 12 F at 3.19 Å (of which 6 F are now 3.51 to 4.04 Å away), and lies 0.9 Å off the site. At a charge of 0, with one unpaired electron and 46% of the atoms' spin on one Ca, it has 4 F at 2.32 Å, where Cs had 12 F at 3.19 Å (of which 8 F are now 3.42 to 4.20 Å away), and lies 0.9 Å off the site. At a charge of −1, it has 4 F at 2.37 Å, where Cs had 12 F at 3.19 Å (of which 8 F are now 3.57 to 4.33 Å away), and lies 0.9 Å off the site.", "HSE06 often makes so wide a gap too narrow, by a few tenths of an eV or, in the widest, by over 2 eV, so levels may lie further from one edge or both than is given, and one just inside the true gap may be missed."], "on_the_method": {"known_error": "This sort of defect wasn't checked systematically, but donors' levels deeper than 0.1 eV were 0.3 eV from measured ones on average, and anion vacancies' 0.5 eV."}}, "run_times": {"this_property": ["Our DFT code, r²SCAN single point (5 atoms, 5×5×5 k-mesh): 4 s on 4 vCPUs (Intel Xeon).", "Our DFT code, HSE06 single point with band energies (5 atoms, 54 k-points, bands at 1 k-point): 6 s on 16 vCPUs (AMD EPYC).", "Our DFT code, r²SCAN single point with band energies (5 atoms, 256 k-points, bands at 4 k-points): 5 s on 4 vCPUs (Intel Xeon).", "Our DFT code, r²SCAN DFPT Γ-point phonons, permittivity and Born charges with their ground state (5 atoms, 5×5×5 k-mesh, further k-points of its own for the field's response): 15 s on 4 vCPUs (AMD EPYC).", "pydefect, finite-size charge corrections, 24 runs: 1 to 3 s each on 4 vCPUs, summing to 41 s.", "Its runs, timed or not, include those on the perfect crystal, and the semilocal search for the defect's structures."]}}